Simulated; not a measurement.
{"property": "energy of a planar fault", "host": "GaSb", "host_structure": "zinc-blende", "fault": "intrinsic stacking fault on (1 1 1)", "condition": "2×10²⁰ free holes per cm³", "series": ["The intrinsic stacking fault on (1 1 1) in zinc-blende GaSb, by free carriers"], "definition": "The energy is the excess over the perfect crystal, for each unit of the fault's area. The carriers have a uniform background of opposite charge in place of dopants, in the neutral crystal's lattice. The smearing weakens their binding, and a deep level can draw only on the carriers of this short cell.", "method": "r²SCAN, with plane waves and PAW, in a periodic cell of 28 atoms with no vacuum, and one fault in its 50 Å. The stacking defines the structure, so none was searched for. The atoms and the cell relaxed along the normal, keeping the threefold symmetry. The plane waves faded out smoothly about a cutoff of 360 eV, with Gaussian smearing of 0.1 eV, and energies are taken to zero width. It was relaxed on 12×12×1 k-points, and its energy is on 23×23×2. The DFT code's search for lower electronic states ran on each final structure, and included magnetic ones. HSE06, PBEsol and LDA repeated it as single points on r²SCAN's structures, at 300, 300 and 300 eV. The structures were scaled by 0.997 for PBEsol and 0.986 for LDA, which brings the pure host to that functional's own volume. HSE06 took the coarser mesh, and its energies add r²SCAN's change from that to the finer one. There is no spin–orbit coupling, and no vibration or temperature. Neighbours are listed out to 3.24 Å, or to 1.22 times the nearest one's distance if that is more.", "known_errors": "Against measured intrinsic, I2 and single Shockley faults in 20 semiconductors, the median error was 10% (6 mJ/m²) in r²SCAN, 11% in HSE06, 18% in PBEsol and 29% in LDA. r²SCAN missed by a factor of 1.7 to 4.6 in ZnO, where it was low, and in GaN, InN, BeO, ZnS and ZnSe, where it was high. Other stackings' energies weren't checked. Cells half as long again moved 14 faults' energies by 1.2 mJ/m² (0.5%) on average, and at most by 9 (2.5%). The effect of strain or of carriers hasn't been checked against measurements.", "fault_energy_mJ_per_m2": {"r2SCAN": 47.6, "HSE06": 41.5, "PBEsol": 44.7, "LDA": 46.8}, "agreement": "The methods agree on the sign. They span 6.1, or 14% of their mean size.", "at_the_fault_r2SCAN": {"energy_for_each_cell_of_the_plane_meV": 48.4, "area_of_that_cell_ang2": 16.28, "on_the_coarser_mesh_mJ_per_m2": 46.3, "expansion_along_the_normal_ang": 0.056, "layers_by_cubic_or_hexagonal_stacking": "cccccchhcccccc", "nearest_inequivalent_atoms": [{"element": "Sb", "height_ang": -4.01, "stacking": "cubic", "neighbours_ang": "1 Ga at 2.653, 3 Ga at 2.658", "bader_charge_e": -0.37}, {"element": "Ga", "height_ang": -3.12, "stacking": "hexagonal", "neighbours_ang": "3 Sb at 2.658, 1 Sb at 2.668", "bader_charge_e": 0.38}, {"element": "Sb", "height_ang": -0.45, "stacking": "hexagonal", "neighbours_ang": "3 Ga at 2.660, 1 Ga at 2.668", "bader_charge_e": -0.38}, {"element": "Ga", "height_ang": 0.45, "stacking": "hexagonal", "neighbours_ang": "3 Sb at 2.660, 1 Sb at 2.666", "bader_charge_e": 0.38}, {"element": "Sb", "height_ang": 3.12, "stacking": "hexagonal", "neighbours_ang": "3 Ga at 2.658, 1 Ga at 2.666", "bader_charge_e": -0.37}, {"element": "Ga", "height_ang": 4.01, "stacking": "cubic", "neighbours_ang": "1 Sb at 2.651, 3 Sb at 2.658", "bader_charge_e": 0.38}]}, "perfect_crystal_r2SCAN": {"space_group": "F-43m (216)", "unstrained_cell_to_which_the_indices_refer": {"a_ang": 6.132, "b_ang": 6.132, "c_ang": 6.132, "alpha": 90.0, "beta": 90.0, "gamma": 90.0}, "bulk_modulus_at_fixed_shape_and_sites_GPa": 54, "unstrained_gap_eV": 0.42, "atoms": [{"element": "Sb", "neighbours_ang": "4 Ga at 2.655", "bader_charge_e": -0.37}, {"element": "Ga", "neighbours_ang": "4 Sb at 2.655", "bader_charge_e": 0.38}]}, "structure_r2SCAN": {"space_group": "P3m1 (156)", "cell_ang": [[4.336, 0.0, 0.0], [2.168, 3.755, 0.0], [0.0, 0.0, 49.624]], "atoms_ang": ["Ga 0.000 0.000 -0.027", "Sb 0.000 0.000 2.627", "Ga 4.336 2.504 3.514", "Sb 4.336 2.504 6.169", "Ga 2.168 1.252 7.056", "Sb 2.168 1.252 9.711", "Ga 0.000 0.000 10.598", "Sb 0.000 0.000 13.252", "Ga 4.336 2.504 14.139", "Sb 4.336 2.504 16.794", "Ga 2.168 1.252 17.681", "Sb 2.168 1.252 20.334", "Ga 0.000 0.000 21.227", "Sb 0.000 0.000 23.895", "Ga 2.168 1.252 24.793", "Sb 2.168 1.252 27.459", "Ga 0.000 0.000 28.351", "Sb 0.000 0.000 31.002", "Ga 4.336 2.504 31.889", "Sb 4.336 2.504 34.543", "Ga 2.168 1.252 35.430", "Sb 2.168 1.252 38.085", "Ga 0.000 0.000 38.972", "Sb 0.000 0.000 41.626", "Ga 4.336 2.504 42.513", "Sb 4.336 2.504 45.168", "Ga 2.168 1.252 46.055", "Sb 2.168 1.252 48.709"]}, "run_times": ["r²SCAN relaxation of the perfect crystal, in the DFT code (2 atoms): 9 s on 8 vCPUs (AMD EPYC).", "r²SCAN relaxation of a fault, with single points of it and of the perfect crystal, in the DFT code (28 atoms): 653 s on 16 vCPUs (Intel Xeon 6975P-C).", "HSE06 single points on r²SCAN's structures, in the DFT code (28 atoms): 507 s on 16 vCPUs (AMD EPYC).", "PBEsol search for the perfect crystal's volume, in the DFT code (2 atoms): 5 s on 8 vCPUs (AMD EPYC).", "PBEsol single points on r²SCAN's structures, in the DFT code (28 atoms): 255 s on 16 vCPUs (AMD EPYC).", "LDA search for the perfect crystal's volume, in the DFT code (2 atoms): 4 s on 8 vCPUs (AMD EPYC).", "LDA single points on r²SCAN's structures, in the DFT code (28 atoms): 265 s on 16 vCPUs (AMD EPYC)."]}